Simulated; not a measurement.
{"film": "amorphous In–Ga–Zn oxide (In:Ga:Zn = 3:2:1)", "defect": "an oxygen vacancy", "method": "Plane-wave PAW DFT in VASP 6.6.1, with the potentials In_d, Ga_d_GW, Zn, O and H, at 450 eV, in a periodic amorphous cell of about 72 metal atoms, made self-consistent at the one k-point (¼, ¼, ¼). Each run begins with a rough one in PBEsol, which in a charged cell gives a BRMIX warning, as it starts from neutral atoms. Every run is a single point at a structure that r²SCAN relaxed in our DFT code, in a cell that a learned potential had quenched. A defect's structure is a minimum from a search about one site. It needn't be the lowest there, nor its charge the stable one. The cell has one defect for about 100 O, and a uniform background cancels any charge. Its O are matched to the perfect film's by the least movement, which also names any vacant site, and a distance from the defect is from the nearest of that site and its H. r²SCAN and LAK are meta-GGAs, and HSE06 is a screened hybrid. A hyperfine coupling, as ESR or ENDOR sees it, is between the cell's one unpaired electron and a nucleus, with the atoms at rest, scalar relativity and no spin–orbit coupling. It has an isotropic (Fermi contact) part and a dipolar one, and its principal values include both. The core's polarisation is included for O, and left out for the metals. The nuclear g-factors are 5.586 for ¹H, −0.758 for ¹⁷O, 1.231 for ¹¹⁵In, 1.344 for ⁶⁹Ga and 0.350 for ⁶⁷Zn, from PySCF's table. An atom's spin is that within its own sphere, so the atoms' spins add up to less than one, and H's small sphere holds only about 37% of a neutral H atom's. The spread is the share of the atoms over which the spin lies, by the participation ratio of their spins' sizes. The pattern's standard deviation is that in field of all the ESR lines together, resolved splittings included, from the couplings of all the cell's In, Ga and H, taken as those isotopes, over all directions, at a g of 2 and in a much greater field. It isn't one line's width, and where one nucleus gives most of it, ESR may see separate lines. In, Ga and Zn count as bonded to O within 2.65, 2.35 and 2.5 Å, and to H within 2.45, 2.2 and 2.25, and H to O within 1.3.", "film's_making": "The film is modelled by 8 cubic, periodic and stoichiometric cells of 174 atoms, with no surface and no hydrogen of their own. A learned potential cooled each from a melt, at 10 K/ps from 1,900 to 700 K, at no pressure. r²SCAN relaxed the cells to zero pressure, though a cube keeps a shear stress of about 1 GPa, and aged them: it put a vacancy (neutral, and +2) or a proton at each O, or a hydride beside each metal atom, relaxed, undid that and relaxed again, and kept any form that was over 0.04 eV lower with no O–O or metal–metal bond. A wider search can still find lower ones. A sputtered or ALD film isn't made so, and its structure may differ.", "known_errors": "Such a form is almost never the stable one, and many sites have none. Of about 2,100, 99% lay over the mean of the two neighbouring charges in HSE06, and a neutral H atom by 1.7 to 3.2 eV. In eight small radicals in r²SCAN, each element's largest principal values were on average within 3% of those of PySCF with all electrons. In another, whose spin lies in a p orbital of O, r²SCAN's isotropic part there was 50% too large, and HSE06's 4%. At a Zn with spin in its d shell, the core's term that is left out can exceed the isotropic coupling. In six defects' cells in r²SCAN, four k-points moved the largest isotropic coupling by at most 3%, though in three the gap closed, so a larger cell, which wasn't tried, might not hold the electron so. LAK's and HSE06's values are at r²SCAN's structure, and would differ at their own. No second code has repeated a film.", "lab_check": "Against the largest principal values at ten nuclei, of interstitial Zn in ZnSe, H in CaF₂, muonium in MgO and the radicals ZnH, GaO and InO, HSE06's median miss was 5%, with eight within 30%, which passes our bars of 15% and three quarters. r²SCAN's was 5%, and LAK's 6%. But the only Ga and In among them, in GaO and InO, were 46 and 68% too small in HSE06, 30 and 44% in r²SCAN, and 10 and 12% in LAK. We found no measured coupling of a vacancy, or in a film.", "series": "Hyperfine couplings: oxygen vacancies in amorphous In–Ga–Zn oxide (In:Ga:Zn = 3:2:1)", "cell": {"name": "cell 7, site 80", "atoms_with_no_defect": "In36 Ga24 Zn12 O102", "side_Å": 13.07, "film's_density_g/cm³": 6.15}, "charge": "+1", "metals_about_the_vacant_site_in_the_perfect_film": "In2Ga2", "atoms_within_4_Å_of_the_defect_or_described_below,_by_their_numbers_in_this_cell,_xyz_in_Å": "the vacant site: 0.00 0.00 0.00; Ga 46: 1.17 -1.06 0.95; Ga 54: 0.46 1.58 0.95; In 15: -2.18 0.24 -0.12; O 90: -1.38 -1.44 -0.98; In 5: 0.51 -1.11 -2.04; O 126: -0.36 0.79 -2.33; O 170: -1.07 2.28 0.12; O 120: -0.06 -1.69 2.09; O 84: 1.35 -2.27 -0.47; O 143: 1.56 2.23 -0.39; O 98: 0.75 1.30 2.71; O 108: 2.63 -0.26 -1.74; O 136: -2.57 0.42 1.88; O 85: 2.96 -0.70 1.12; In 29: 0.29 2.86 -2.04; Ga 57: 3.04 1.41 -1.09; In 14: 0.06 2.86 3.98", "electrons": "one more than O²⁻, OH⁻, H⁻ and H₂ need", "spin's_spread": {"r²SCAN": 0.056, "LAK": 0.054, "HSE06": 0.05}, "atom_with_the_most_spin_in_its_sphere": {"r²SCAN": "Ga 46", "LAK": "Ga 46", "HSE06": "Ga 46"}, "nuclei,_which_are_any_H_and_the_atoms_with_the_most_spin_or_contact_density": [{"nucleus": "⁶⁹Ga of atom 46", "neighbours": "O at 1.79, 1.83 and 1.87 Å; nearest metal Ga at 2.73 Å", "from_the_defect_Å": 1.84, "in_the_perfect_film": "O at 1.79, 1.83, 1.89 and 1.90 Å; nearest metal Ga at 2.93 Å", "moved_from_there_Å": 0.16, "spin_in_s,_p_and_d": {"r²SCAN": "0.040 0.078 0.020", "LAK": "0.041 0.080 0.020", "HSE06": "0.042 0.083 0.021"}, "isotropic_coupling_MHz": {"r²SCAN": 743, "LAK": 744, "HSE06": 770}, "principal_values_MHz": {"r²SCAN": [683, 692, 854], "LAK": [680, 686, 865], "HSE06": [708, 715, 886]}}, {"nucleus": "⁶⁹Ga of atom 54", "neighbours": "O at 1.80, 1.85 and 1.88 Å; nearest metal Ga at 2.73 Å", "from_the_defect_Å": 1.9, "in_the_perfect_film": "O at 1.82, 1.86, 1.88 and 1.88 Å; nearest metal Ga at 2.93 Å", "moved_from_there_Å": 0.18, "spin_in_s,_p_and_d": {"r²SCAN": "0.026 0.060 0.023", "LAK": "0.025 0.061 0.023", "HSE06": "0.027 0.064 0.024"}, "isotropic_coupling_MHz": {"r²SCAN": 479, "LAK": 454, "HSE06": 486}, "principal_values_MHz": {"r²SCAN": [428, 438, 572], "LAK": [398, 407, 556], "HSE06": [433, 442, 584]}}, {"nucleus": "¹⁷O of atom 98", "neighbours_(and_how_many_O_each_metal_has)": "Ga at 1.80 Å (3 O), In at 2.13 Å (6 O), In at 2.61 Å (6 O)", "from_the_defect_Å": 3.09, "in_the_perfect_film": "Ga at 1.82 Å (4 O), In at 2.15 Å (6 O), In at 2.36 Å (6 O)", "moved_from_there_Å": 0.15, "spin_in_s,_p_and_d": {"r²SCAN": "0.005 0.069 0.000", "LAK": "0.006 0.070 0.000", "HSE06": "0.006 0.067 0.000"}, "isotropic_coupling_MHz": {"r²SCAN": -48.2, "LAK": -50.2, "HSE06": -46.8}, "principal_values_MHz": {"r²SCAN": [-34.4, -34.7, -75.6], "LAK": [-37.2, -37.3, -76.1], "HSE06": [-32.9, -33.5, -74.0]}}, {"nucleus": "¹⁷O of atom 85", "neighbours_(and_how_many_O_each_metal_has)": "Ga at 1.83 Å (3 O), Zn at 1.98 Å (4 O), In at 2.17 Å (6 O)", "from_the_defect_Å": 3.24, "in_the_perfect_film": "Ga at 1.83 Å (4 O), Zn at 1.99 Å (4 O), In at 2.15 Å (6 O)", "moved_from_there_Å": 0.13, "spin_in_s,_p_and_d": {"r²SCAN": "0.004 0.063 0.000", "LAK": "0.004 0.064 0.000", "HSE06": "0.004 0.061 0.000"}, "isotropic_coupling_MHz": {"r²SCAN": -32.9, "LAK": -35.2, "HSE06": -31.2}, "principal_values_MHz": {"r²SCAN": [-19.8, -20.4, -58.4], "LAK": [-22.8, -23.3, -59.4], "HSE06": [-18.6, -19.0, -56.2]}}, {"nucleus": "¹¹⁵In of atom 14", "neighbours": "O at 2.06, 2.11, 2.12, 2.13, 2.40 and 2.47 Å; nearest metal In at 3.11 Å", "from_the_defect_Å": 4.9, "in_the_perfect_film": "O at 2.08, 2.13, 2.14, 2.15, 2.39 and 2.40 Å; nearest metal In at 3.10 Å", "moved_from_there_Å": 0.09, "spin_in_s,_p_and_d": {"r²SCAN": "0.004 0.005 0.002", "LAK": "0.004 0.005 0.002", "HSE06": "0.004 0.004 0.002"}, "isotropic_coupling_MHz": {"r²SCAN": 114, "LAK": 102, "HSE06": 103}, "principal_values_MHz": {"r²SCAN": [108, 108, 126], "LAK": [95, 96, 113], "HSE06": [97, 97, 115]}}, {"nucleus": "¹¹⁵In of atom 15", "neighbours": "O at 2.04, 2.05, 2.12 and 2.34 Å; nearest metal Ga at 3.15 Å", "from_the_defect_Å": 2.19, "in_the_perfect_film": "O at 2.10, 2.11, 2.24, 2.25, 2.29 and 2.52 Å; nearest metal In at 3.15 Å", "moved_from_there_Å": 0.56, "spin_in_s,_p_and_d": {"r²SCAN": "-0.001 0.000 0.002", "LAK": "-0.002 -0.001 0.002", "HSE06": "-0.001 0.000 0.002"}, "isotropic_coupling_MHz": {"r²SCAN": -28.7, "LAK": -47.4, "HSE06": -30.2}, "principal_values_MHz": {"r²SCAN": [-23.2, -31.2, -31.8], "LAK": [-41.8, -50.0, -50.4], "HSE06": [-23.4, -33.4, -33.8]}}], "ESR_pattern's_standard_deviation_mT": {"whole": {"r²SCAN": 37.8, "LAK": 37.1, "HSE06": 38.4}, "without_the_nucleus_that_adds_most": {"r²SCAN": 23.2, "LAK": 22.0, "HSE06": 22.8}}, "run_times": ["r²SCAN single point with spin, and hyperfine couplings, in VASP (173 atoms): 1,689 s on 16 vCPUs (Intel Xeon).", "LAK single point with spin, and hyperfine couplings, in VASP (173 atoms): 3,005 s on 16 vCPUs (Intel Xeon).", "HSE06 single point with spin, and hyperfine couplings, in VASP (173 atoms): 4,589 s on 32 vCPUs (AMD EPYC)."]}